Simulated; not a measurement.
{"formula": "Nb3Cu2", "space_group": "I4/mmm", "property": "relaxed structure and formation energy", "method": {"name": "r²SCAN", "program": "dft", "known_error": "On alloys and other crystals with few anions or none in our tests, it missed measured formation enthalpies by 0.05 eV per atom and volumes by 1.5% on average. Its competing phases and elements may have used any of our builds. Put on one zero, their energies agreed within 0.13 meV per atom in nine of ten, but about one magnetic run in fifty ended in another state."}, "notes": ["A learned potential took the relaxation's first steps, and DFT finished it. No distortion of lower symmetry was looked for, except any that an order of spins or orbitals brings, so the crystal may be unstable against one.", "The hull is built from a list of measured and predicted phases of these elements, in the same method. Most of those were relaxed by a learned potential and then loosely by DFT, which in a few left the potential's cell as it was.", "In our tests the cohesive energies of 22 transition metals missed by 0.4 eV per atom on average, and a compound carries its elements' errors in proportion.", "The states at the Fermi level are averaged over about 0.1 eV.", "A label such as Nb1 counts that element's sites, in the structure's order.", "The formation energy is relative to bcc Nb and fcc Cu.", "Our list of phases has no other structure of this formula, so none was compared."], "structure": {"cell": {"a": 3.284, "c": 14.508}, "sites": [["Nb", "2a", 0, 0, 0], ["Nb", "4e", 0, 0, 0.3925], ["Cu", "4e", 0, 0, 0.2079]], "relaxed_in": "r²SCAN", "before_relaxation": {"source": "a calculated one from the Open Quantum Materials Database", "space_group": "I4/mmm", "cell": {"a": 3.298, "c": 14.583}, "sites": [["Nb", "2a", 0, 0, 0], ["Nb", "4e", 0, 0, 0.3932], ["Cu", "4e", 0, 0, 0.2078]]}}, "values": {"formation_energy_eV_per_atom": 0.036, "energy_above_hull_meV_per_atom": 48, "cohesive_energy_eV_per_atom": 5.38, "band_gap_eV": 0.0, "states_at_fermi_level_per_eV_per_atom": 0.61, "unenhanced_sommerfeld_coefficient_mJ_per_K2_per_mol_of_atoms": 1.43, "density_g_per_cm3": 8.61, "volume_Å3_per_atom": 15.65, "magnetic_order": "none", "dimensions_of_bonding": 3, "is_polar": false, "nearest_neighbours_Å": {"Cu–Cu": 2.62, "Nb–Cu": 2.68, "Nb–Nb": 2.8}, "neighbours": {"Nb1": "12 Nb (8 at 2.80 and 4 at 3.28 Å) and 2 Cu at 3.02 Å", "Nb2": "5 Cu (1 at 2.68 and 4 at 2.74 Å) and 9 Nb (4 at 2.80, 1 at 3.12 and 4 at 3.28 Å)", "Cu": "4 Cu at 2.62 Å and 6 Nb (1 at 2.68, 4 at 2.74 and 1 at 3.02 Å)"}, "lowest_mixture_of_other_formulas": [{"formula": "NbCu2", "space_group": "P6/mmm", "share_of_atoms": 0.6, "formation_energy_eV_per_atom": -0.02, "structure_is_by_analogy": true}, {"formula": "Nb", "share_of_atoms": 0.4}], "energy_above_that_mixture_meV_per_atom": 48}, "notes_on_the_results": {"notes": ["The relaxed crystal is itself among the listed phases, one built by analogy with a form of Nb₃Au₂.", "No lower state came from starting with parallel spins."]}, "run_times": {"relaxation_and_ground_state": ["The learned potential PET-MAD, first guess at the structure, which DFT may not use (5 atoms): 20 s on 4 vCPUs (AMD EPYC).", "r²SCAN single point, 5 runs (5 atoms): from 4 s (147 k-points, spin-polarised) to 7 s (512 k-points, spin-polarised, light settings) on 4 vCPUs, summing to 29 s.", "r²SCAN relaxation, 2 runs (5 atoms): 13 s (512 k-points, 6 steps) and 18 s (1,125 k-points, 4 steps) on 4 vCPUs (Intel Xeon 6975P-C).", "r²SCAN single point with band energies (5 atoms, 576 k-points, bands at 255 k-points): 8 s on 4 vCPUs (Intel Xeon 6975P-C).", "Together these used 5.9 vCPU-minutes."]}}